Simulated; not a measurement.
{"step": "cyclo[CH(SiH)CHCHCHCH]* → cyclo[CH(Si)CHCHCHCH]* + H*", "face": "CoSi(100)", "about": "Part of a network of reactions for the thermal atomic layer deposition of CoSi on itself. The slab was cut from the crystal at rev-vdW-DF2's lattice (a = 4.419 Å), and is 7.5 Å thick, with its lowest 50% of atoms held and Co and Si outermost. In rev-vdW-DF2 it had the lowest surface energy, by only 1 to 3%, of 29 endings of 6 low-index faces that aren't polar, each in its smallest cell, at chemical potentials midway between those of the film's equilibria with its two neighbouring solids. In rev-vdW-DF2's tests of this slab with Cl, CO and an adatom, a finer k-mesh than the energies' moved an energy of adsorption by up to 0.008 eV (0.5%), a wider cell (where the site was the same) by 0.005 eV (0.3%), and more held layers by 0.01 eV (0.7%), where the percentages are of those energies' mean size. The clean slab has no moment in rev-vdW-DF2, but r²SCAN+rVV10 has a magnetic state that is 20 meV an atom lower, which isn't used.", "method": "Plane-wave PAW DFT in our DFT code. rev-vdW-DF2 made the structures and vibrations, from starts that learned potentials proposed, and r²SCAN+rVV10, optB88-vdW and RPBE are single points on those structures. optB88-vdW is close kin to rev-vdW-DF2, so their agreement shows little, and RPBE has no dispersion, so it binds large fragments too weakly. A star marks what is adsorbed. Each fragment is alone in its cell on a clean face, where a film that grows is crowded and rough. Energies are electronic, with no zero-point energy unless they say so. The slab is Co48Si48, with its lowest 48 atoms held, in a cell of 1.17 nm² by 25 Å, with a dipole correction. Its k-mesh is 2×2 shifted for structures and 3×3 for energies, which are extrapolated from a Gaussian smearing of 0.2 eV. Each energy had a search for lower electronic states. rev-vdW-DF2's also tested for a magnet, and the other methods have spin only where it found one. Wavenumbers are with the slab held still, so by the reduced mass the stretch of a bond to one of its atoms is too low, by up to about half where that atom is much the lighter. Reactants and products are each at their lowest found, and apart, from runs that aren't among those timed here. Atoms count as bonded within 1.22 times the sum of their covalent radii plus 0.1 Å, and hollows of different stacking aren't told apart.", "search": "The learned potential PET-MAD began 18 scans and 40 guesses with the bonds half made, and refined the lowest, which it also tried at 24 other places. Another learned potential climbed from 32 copies of the lowest tops. DFT tried 2 of the lowest paths, and a lower one may exist. Moves between sites and conformers are taken to be faster than the step. One calculator jumped between all these structures, which is the likely cause of any warning on its trajectory's energy.", "known_errors": ["Against 15 barriers of small molecules on Ru, Rh, Ir and NiAl, derived from measurements (three are those of functionals that match molecular beams, one of them RPBE), the mean absolute error was 0.41 eV (46% of the mean size) in rev-vdW-DF2, 0.50 (55%) in r²SCAN+rVV10, 0.35 (39%) in optB88-vdW and 0.16 (18%) in RPBE. On average rev-vdW-DF2 put the 7 from the gas 0.56 eV (77%) too low, the 5 splittings on the surface 0.29 eV (31%) too low and the 3 recombinations 0.28 eV (22%) too high. In rev-vdW-DF2, 29 differences between them of over 0.2 eV (0.87 on average) were 58% off, and 86% had the right sign. So rev-vdW-DF2 missed our pass mark (0.2 eV and 25%, with differences under 50% off and 85% right in sign). RPBE met it. Trends between faces are barely tested. No measured case had a halogen, a precursor or a large ligand, or was on Mo or a silicide.", "A random 162 steps were searched again on PET-MAD alone, about three times as hard and from another seed. In rev-vdW-DF2 its top was over 0.1 eV lower (about 14% of a typical barrier) in 24, and that much higher in 11. Only 10 of the lower ones were converged saddles that lead to the products, and those were at most 0.5 eV lower.", "As a test of the program alone, VASP made r²SCAN+rVV10 single points on the same structures for 1099 steps of smaller fragments without spin. Its barriers differed from our DFT code's by a mean 0.004 eV (0.6% of their mean size), and by at most 0.03."], "outcome": "The top is a saddle that was converged on DFT's forces, with a negative curvature along its mode. DFT relaxations from its two sides gave the structures before and after it. Those could stop at 0.05 eV/Å, so either may be a shelf and no true minimum.", "top_above_the_reactants_eV": {"rev-vdW-DF2": 0.38, "r²SCAN+rVV10": 0.42, "optB88-vdW": 0.32, "RPBE": 0.19, "range": "0.23 eV, 70% of their mean size (0.10 eV without RPBE)"}, "reaction_energy_eV": {"rev-vdW-DF2": 0.28, "r²SCAN+rVV10": 0.36, "optB88-vdW": 0.27, "RPBE": 0.26, "range": "0.10 eV, 34% of their mean size (0.09 eV without RPBE)", "signs": "agree"}, "rates": {"about": "By transition-state theory, at kT/h over the highest in free energy of the top and the two sides, with no tunnelling, diffusion or count of equivalent paths. Where two fragments meet, a constant is per site, and is to be multiplied by both coverages. The adsorbate's atoms vibrate harmonically on a rigid slab, with imaginary modes and those under 50 cm⁻¹ raised to that, which understates the entropy of what is loosely bound.", "°C": [200, 300, 400], "forward": {"rev-vdW-DF2_zero_point_change_to_the_top_eV": -0.06, "rev-vdW-DF2_prefactor_over_the_top_at_300_°C_per_s": "9.9e+13", "log10_rate_constant_per_s": {"rev-vdW-DF2": [10.2, 10.8, 11.2], "r²SCAN+rVV10": [9.4, 10.1, 10.6], "optB88-vdW": [10.4, 10.9, 11.3], "RPBE": [10.4, 11.0, 11.4], "range": [1.0, 0.9, 0.8], "range_without_RPBE": [1.0, 0.8, 0.7]}}, "backward": "In every method its free energy only falls, so it's at the theory's ceiling of kT/h, about 1e13 per s."}, "in_rev-vdW-DF2": {"apart": {"cyclo[CH(SiH)CHCHCHCH]*": "Si to 2 Co and 3 Si; H to 1 Co; C to 1 Co (×3); C to 1 Si", "H*": "H to 1 Co and 1 Si", "cyclo[CH(Si)CHCHCHCH]*": "Si to 2 Co and 3 Si; C to 1 Co (×3); C to 1 Si"}, "along_the_path": {"before": {"eV_against_the_top_on_the_structures_mesh": -0.06, "parting_Si1–H2_Å": 1.69, "bonded": "Si to 2 Co and 3 Si; H to 1 Co; C to 1 Co (×2)"}, "top": {"eV_against_the_top_on_the_structures_mesh": 0.0, "parting_Si1–H2_Å": 2.23, "bonded": "Si to 2 Co and 3 Si; H to 1 Co; C to 1 Co (×2)"}, "after": {"eV_against_the_top_on_the_structures_mesh": -0.07, "parting_Si1–H2_Å": 3.07, "bonded": "Si to 2 Co and 3 Si; H to 1 Co and 1 Si; C to 1 Co (×2)"}}, "at_the_top": {"bonds_to_the_slab_Å": {"Si1–Co(s)": [2.27, 2.27], "Si1–Si(s)": [2.53, 2.6, 2.76], "H2–Co(s)": [1.52], "C9–Co(s)": [2.05], "C11–Co(s)": [2.21]}, "own_bonds_Å": {"Si1–C3": 1.95, "C3–C5": 1.49, "C5–C7": 1.36, "C7–C9": 1.46, "C3–C11": 1.52, "C9–C11": 1.45}, "bader_charge_e": -0.02, "bader_charges_e": {"Si1": 0.91, "C3": -0.56, "C5": -0.05, "C7": -0.03, "C9": -0.12, "C11": -0.2}, "work_function_eV": {"clean": 4.79, "with_it": 4.26}, "d_band_centre_of_the_bonded_atoms_when_clean_eV": -1.15, "largest_move_of_a_slab_atom_Å": 0.22, "wavenumbers_cm-1": "242i 74 106 129 177 208 235 271 317 387 433 575 660 736 746 796 852 881 905 943 951 983 1019 1031 1090 1181 1228 1292 1336 1524 1813 2948 3029 3044 3101 3119", "structure_Å": "Si1 0.00 0.00 1.22; H2 0.05 -2.19 1.60; C3 -1.30 0.33 2.63; H4 -1.03 -0.32 3.48; C5 -1.39 1.78 2.96; H6 -0.55 2.37 3.32; C7 -2.62 2.26 2.66; H8 -2.95 3.30 2.77; C9 -3.48 1.20 2.13; H10 -4.54 1.16 2.38; C11 -2.68 0.00 2.07; H12 -3.13 -0.97 2.30; Co(s) -0.63 0.41 -0.92; Si(s) 1.60 -0.51 -0.77; Si(s) 1.02 2.04 0.13; Si(s) -2.16 -1.13 -0.06; Co(s) 0.04 -1.97 0.09; Co(s) -3.11 0.96 0.13"}}, "notes": ["In RPBE the top lies below the reactants or the products, so the barrier is only the rise to the higher of those."], "run_times": ["a search for a fragment's poses with the learned potential PET-MAD (108 atoms): 967 s on 16 vCPUs (AMD EPYC).", "a search for a step's saddles with the learned potential PET-MAD (108 atoms): 1,004 s on 16 vCPUs (Intel Xeon).", "rev-vdW-DF2 search for a saddle and its ends in our DFT code, with the learned potential PET-MAD choosing the steps (108 atoms): 708 s on 16 vCPUs (AMD EPYC).", "rev-vdW-DF2 relaxation of a slab in our DFT code (96 atoms): 26 s on 16 vCPUs (AMD EPYC).", "rev-vdW-DF2 single point on a slab in our DFT code, with a search for lower electronic states, 3 runs (96 to 108 atoms): 18 to 903 s each on 16 vCPUs (AMD EPYC).", "r²SCAN+rVV10 single point on a slab in our DFT code, with a search for lower electronic states, 2 runs (96 to 108 atoms): 173 to 247 s each on 16 vCPUs (AMD EPYC).", "optB88-vdW single point on a slab in our DFT code, with a search for lower electronic states, 2 runs (96 to 108 atoms): 42 to 76 s each on 16 vCPUs (AMD EPYC).", "RPBE single point on a slab in our DFT code, with a search for lower electronic states, 2 runs (96 to 108 atoms): 36 to 68 s each on 16 vCPUs (AMD EPYC).", "searches for saddles and their ends with a learned potential, and not DFT (108 atoms): 28 s on one shared H100.", "rev-vdW-DF2 force constants of an adsorbate by finite differences in our DFT code, 2 runs (108 atoms): 758 to 999 s each on 16 vCPUs (AMD EPYC)."]}